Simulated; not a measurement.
{"formula": "Sr2CaAl9", "space_group": "R-3m", "property": "plasma frequency and Fermi velocity", "method": {"name": "r²SCAN", "program": "The DFT code and BoltzTraP2 26.3.1", "known_error": "In our tests on 28 metals, its plasma frequencies missed the measured ones by 13% in the median and were mostly too high, most of all in the magnets Fe and FeSn, at 1.7 and 2.6 times the measured."}, "notes": ["BoltzTraP2 interpolated the bands from 1794 irreducible k-points. The sums over the Fermi surface are at 300 K, without spin–orbit coupling. The plasma frequency is Drude's, unscreened. All electrons are taken to have one mean free path λ, which isn't calculated. Correlations that make electrons heavier are left out."], "values": {"plasma_frequency_eV": 4.07, "rms_fermi_velocity_1e5_m_per_s": 5.92, "resistivity_times_mean_free_path_1e-16_ohm_m2": 19.0, "lowest_plasma_frequency_eV": 3.81, "highest_plasma_frequency_eV": 4.2, "resistivity_times_mean_free_path_along_best_axis_1e-16_ohm_m2": 18.2, "resistivity_times_mean_free_path_along_worst_axis_1e-16_ohm_m2": 20.9}, "structure": {"cell": {"a": 5.75, "c": 27.007}, "sites": [["Sr", "6c", 0, 0, 0.1421], ["Ca", "3a", 0, 0, 0], ["Al", "3b", 0, 0, 0.5], ["Al", "6c", 0, 0, 0.3349], ["Al", "18h", 0.1639, 0.8361, 0.2535]], "relaxed_in": "r²SCAN", "starting_structure": "a calculated one from the Alexandria database"}, "ground_state": {"method": "r²SCAN", "program": "dft", "energy_above_hull_meV_per_atom": 65, "magnetic_order": "none"}, "notes_on_the_results": {"notes": ["The plasma frequency is 4.20 eV in the ab plane and 3.81 along c, with a root mean square of 4.07. On their own k-mesh, these sums have 0.39 states per eV and atom at the Fermi level.", "The resistivity times λ is 18.2 × 10⁻¹⁶ Ω m² in the ab plane and 20.9 along c, with a harmonic mean of 19.0."]}, "run_times": {"this_property": ["r²SCAN single point with band energies (12 atoms, 196 k-points, bands at 40 k-points): 11 s on 4 vCPUs (AMD EPYC).", "r²SCAN single point with band energies, 8 runs (12 atoms, 196 k-points): from 7 s (bands at 320 k-points) to 27 s (bands at 1,794 k-points) on 16 vCPUs (AMD EPYC), summing to 1.7 min.", "BoltzTraP2, band interpolation and Boltzmann transport, 5 runs (12 atoms, 7 bands): from 4 s (40 irreducible k-points) to 24 s (1,794 irreducible k-points) on 4 vCPUs (AMD EPYC), summing to 45 s.", "Together these used 30 vCPU-minutes."]}}